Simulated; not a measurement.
{"formula": "Hf4PtAg", "space_group": "P4/mmm", "property": "Bader charges", "method": {"name": "r²SCAN, with Bader's analysis of the density", "program": "our DFT code", "known_error": "In our tests on over 100 crystals, our DFT code's and VASP's mean charges of an element differed by 0.01 e in the median, and by about 0.3 e at most, in perchlorates, where our DFT code's match a calculation with all the electrons."}, "notes": ["A Bader charge is not an oxidation state: in a salt it's usually smaller, and in an alloy it also counts how the atoms share the space.", "Our own script averages the atoms' charges, and gives any maximum of the density on a bond between two like atoms of a non-metal or metalloid to those atoms.", "Electrons between the atoms, as in an electride, count as an atom's unless the density has a maximum there.", "The values leave out spin–orbit coupling."], "caution": "Some of these results are doubtful; see the notes after them.", "structure": {"cell": {"a": 3.271, "c": 11.165}, "sites": [["Hf", "2g", 0, 0, 0.3295], ["Hf", "2h", 0.5, 0.5, 0.1508], ["Pt", "1a", 0, 0, 0], ["Ag", "1d", 0.5, 0.5, 0.5]], "relaxed_in": "r²SCAN", "starting_structure": "a calculated one, made by putting other elements into a structure from the Materials Project or the Crystallography Open Database and relaxing it with the learned potential PET-OMat"}, "values": {"mean_charges_e": {"Hf": null, "Pt": -1.84, "Ag": -1.18}, "mean_basin_volumes_Å3": {"Hf": 17.5, "Pt": 24.0, "Ag": 23.4}, "electrons_outside_the_atoms_per_formula_unit": null}, "ground_state": {"method": "r²SCAN", "program": "our DFT code", "energy_above_hull_meV_per_atom": 30, "magnetic_order": "none"}, "notes_on_the_results": {"notes": ["The density has maxima away from the nuclei, whose 0.43 electrons per formula unit belong to no atom.", "Some are so faint that a small change of the density could remove them. Hf has +0.86 e with them and about +0.76 without, so its charge is not settled."]}, "run_times": {"this_property": ["Our DFT code, r²SCAN single point with Bader charges (6 atoms, 726 k-points): 51 s on 4 vCPUs (AMD EPYC)."]}}